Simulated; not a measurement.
{"formula": "Ba4InPu3O12", "space_group": "Im-3m", "property": "relaxed structure and formation energy", "method": {"name": "r²SCAN", "program": "dft", "known_error": "On compounds of Pa to Cm in our tests, with or without rVV10, it missed over 50 measured formation enthalpies by 0.07 to 0.08 eV per atom and 147 volumes by 2.2% on average."}, "notes": ["A learned potential took the relaxation's first steps, and DFT finished it. No distortion of lower symmetry was looked for, except any that an order of spins or orbitals brings, so the crystal may be unstable against one.", "The values with spin–orbit coupling rest on a further run, with no atom moved and the spins started along c. All the others leave it out. With Pa to Cm we haven't tested the coupling's effect on the formation energy against measurement, and it can differ much between functionals and between programs.", "The hull is built from a list of measured and predicted phases of these elements, in the same method. Most of those were relaxed by a learned potential and then loosely by DFT, which in a few left the potential's cell as it was.", "In our tests the cohesive energies of Th to Cm missed by up to 1 eV per atom.", "The density takes Pu's mass number as 244.", "The states at the Fermi level are averaged over about 0.1 eV.", "A label such as O1 counts that element's sites, in the structure's order.", "The formation energy is relative to bcc Ba, tetragonal In, distorted δ-Pu (not its usual form, antiferromagnetic in r²SCAN, unlike the real metal) and O₂ molecules.", "Our list of phases has no other structure of this formula, so none was compared.", "A partly filled 5f shell has several states in r²SCAN, and a calculation can end in one that is up to 0.1 eV per atom above the lowest, with another gap and another ranking of the magnetic orders.", "The moments on plutonium are the spins alone, without the orbital moment, which opposes the spin and is usually as large or larger. The real moments on plutonium, and their order, may be quite different, or they may vanish.", "Plutonium has no stable isotope, so this crystal is radioactive.", "r²SCAN can give a metal moments that are too large, or that the real one lacks, and can choose the wrong order."], "caution": "Some of these results are doubtful; see the notes after them.", "values": {"formation_energy_eV_per_atom": -3.072, "energy_above_hull_meV_per_atom": 32, "cohesive_energy_eV_per_atom": 5.79, "band_gap_eV": 0.0, "states_at_fermi_level_per_eV_per_atom": 0.16, "unenhanced_sommerfeld_coefficient_mJ_per_K2_per_mol_of_atoms": 0.39, "density_g_per_cm3": 8.06, "volume_Å3_per_atom": 16.35, "magnetic_order": "ferromagnetic", "kind_of_order_is_decided_in_this_method": true, "net_moment_μB_per_formula_unit": 11.0, "formation_energy_with_spin_orbit_eV_per_atom": -3.109, "band_gap_with_spin_orbit_eV": 0.0, "states_at_fermi_level_with_spin_orbit_per_eV_per_atom": 0.2, "dimensions_of_bonding": 3, "is_polar": false, "nearest_neighbours_Å": {"Pu–O": 2.16, "In–O": 2.18, "Ba–O": 3.07}, "neighbours": {"Ba": "12 O at 3.07 Å [BaO₁₂ cuboctahedron]", "In": "6 O at 2.18 Å [InO₆ octahedron]", "Pu": "6 O (2 at 2.16 and 4 at 2.17 Å) [PuO₆ octahedron]", "O1": "2 Pu at 2.17 Å (180° apart) and 4 Ba at 3.07 Å", "O2": "1 Pu at 2.16 Å, 1 In at 2.18 Å and 4 Ba at 3.07 Å"}, "shortest_distances_of_other_pairs_Å": {"Ba–In": 3.76, "Ba–Pu": 3.76}, "lowest_mixture_of_other_formulas": [{"formula": "BaPuO3", "space_group": "Pnma", "share_of_atoms": 0.5, "formation_energy_eV_per_atom": -3.34, "structure_is_from": "the Materials Project"}, {"formula": "Ba2InPuO6", "space_group": "I4/m", "share_of_atoms": 0.5, "formation_energy_eV_per_atom": -2.868, "structure_is_from": "Alexandria"}], "energy_above_that_mixture_meV_per_atom": 32}, "structure": {"cell": {"a": 8.68}, "sites": [["Ba", "8c", 0.25, 0.25, 0.25], ["In", "2a", 0, 0, 0], ["Pu", "6b", 0, 0.5, 0.5], ["O", "12d", 0.25, 0, 0.5], ["O", "12e", 0.2515, 0, 0]], "relaxed_in": "r²SCAN", "before_relaxation": {"source": "a calculated one from the Alexandria database", "space_group": "Im-3m", "cell": {"a": 8.732}, "sites": [["Ba", "8c", 0.25, 0.25, 0.25], ["In", "2a", 0, 0, 0], ["Pu", "6b", 0, 0.5, 0.5], ["O", "12d", 0.25, 0, 0.5], ["O", "12e", 0.253, 0, 0]]}}, "notes_on_the_results": {"notes": ["Through its 12 O, Ba shares faces with 6 Ba, 2 In and 6 Pu, and corners with 12 Ba. Through its 6 O, In shares faces with 8 Ba, and corners with 6 Pu. Through its 6 O, Pu shares faces with 8 Ba, and corners with 2 In and 4 Pu (Pu–O–Pu 180°).", "A distortion to a lower symmetry strains the crystal by up to 0.2% and shifts atoms by up to 0.01 Å, which is averaged out in the structure that is given.", "Its Fermi level lies about 0.2 eV below a gap of about 0.4 eV, with 1 hole between them for every 20 atoms. r²SCAN puts the filled 5f levels of plutonium too high and the empty ones too low, which can close a gap, and then makes its magnetic order unreliable. Such salts are usually insulators, so the real crystal may well have a gap."]}, "run_times": {"relaxation_and_ground_state": ["The learned potential PET-OMat, first guess at the structure, which DFT may not use (20 atoms): 17 s on 4 vCPUs (Intel Xeon).", "r²SCAN single point, 13 runs (20 atoms, spin-polarised): from 25 s (3×3×3 k-mesh) to 83 s (32 k-points, light settings) on 4 vCPUs (Intel Xeon), summing to 12 min.", "r²SCAN single point, 9 runs (spin-polarised): from 23 s to 2.1 min (both of those: 40 atoms, 32 k-points, light settings) on 16 vCPUs, summing to 7.7 min.", "r²SCAN relaxation, 4 runs (spin-polarised): from 34 s (20 atoms, 5×5×5 k-mesh, 5 steps) to 2.3 min (20 atoms, 5×5×5 k-mesh, 7 steps) on 16 vCPUs, summing to 5.5 min.", "r²SCAN single point with band energies, 3 runs (20 atoms, 256 k-points, spin-polarised): from 87 s to 2.7 min (both of those: bands at 42 k-points) on 16 vCPUs (Intel Xeon), summing to 6.6 min.", "r²SCAN single point with density of states (20 atoms, 4×4×4 k-mesh, 8×8×8 k-mesh for the density of states, spin-polarised): 48 s on 16 vCPUs (Intel Xeon).", "r²SCAN+SOC single point with density of states (20 atoms, 4×4×4 k-mesh, 8×8×8 k-mesh for the density of states): 27 min on 16 vCPUs (Intel Xeon).", "Together these used 13 vCPU-hours."]}}